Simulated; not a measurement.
{"formula": "InGa2As3", "space_group": "Cc", "property": "surface energy and band edges", "of": {"face": "(1 0 1)", "terminations": ["As, with InGa2As at 0.10 Å beneath it as cut", "As, with InGa2As at 0.10 Å beneath it as cut"]}, "method": {"name": "r²SCAN+rVV10 on a slab, with HSE06 for the band edges that are marked so", "program": "dft", "known_error": "In our tests on ten faces, ionisation energies were on average 0.4 eV off in HSE06 and 0.8 in r²SCAN, and up to 1.1 and 1.7 too low (MgO), and seven faces' affinities 0.3 and 0.4 eV off on average, and up to 0.9 and 1.2; the surface energy is untested."}, "notes": ["The cut breaks 5.6 Ga–As (2.44 to 2.47 Å) and 2.8 In–As (2.60 to 2.62 Å) bonds per nm², for the two new faces together.", "The slab's two sides end in the same planes, but their atoms may lie differently, so its energy and stress are their means, and any pair of numbers has one for each.", "The slab is bare and stoichiometric. A learned potential (PET-OMat) chose its cut and starting positions, from which r²SCAN+rVV10 relaxed it, with its middle held. A reconstruction may have been missed."], "caution": "The crystal's structure or ground state is in some doubt; see the notes after the results.", "structure": {"cell": {"a": 7.085, "b": 12.295, "c": 7.073, "beta": 109.27}, "sites": [["In", "4a", 0, 0.086, 0], ["Ga", "4a", 0.0003, 0.417, -0.0001], ["Ga", "4a", 0.4992, 0.246, -0.0006], ["As", "4a", 0.364, 0.4071, 0.1102], ["As", "4a", 0.3675, 0.2399, 0.6302], ["As", "4a", 0.3918, 0.0817, 0.1321]], "relaxed_in": "r²SCAN+rVV10", "starting_structure": "a calculated one from the Alexandria database", "slab": {"atoms": 96, "thickness_A": 16.4, "surface_cell": {"a": 11.55, "b": 12.3, "gamma": 90.0}}}, "values": {"mean_surface_energy_J_per_m2": 0.78, "ionisation_energy_eV": [5.1, 5.07], "electron_affinity_eV": [4.46, 4.43], "ionisation_energy_hse06_eV": [5.24, 5.21], "electron_affinity_hse06_eV": [4.23, 4.2], "mean_tensile_surface_stress_averaged_over_directions_N_per_m": 0.6, "outer_atoms_move_out_from_slab_middle_A": [{"As": 0.29}, {"As": 0.22}]}, "ground_state": {"method": "r²SCAN+rVV10", "program": "dft", "energy_above_hull_meV_per_atom": 11, "magnetic_order": "none"}, "notes_on_the_results": {"notes": ["The remaining notes are on the crystal's structure and ground state.", "At its size, the gap in r²SCAN+rVV10 is typically 20 to 40% too narrow, by our tests, and can be under half the real one."]}, "run_times": {"this_property": ["The learned potential PET-OMat, first guess at the structure, which DFT may not use (12 atoms): 11 s on 4 vCPUs (AMD EPYC).", "The learned potential PET-OMat, screening and relaxations of candidate slabs, 5 runs (at most 128 atoms): from 69 s (1 face) to 4.3 min (14 faces) on 16 vCPUs, summing to 11 min.", "r²SCAN+rVV10 relaxation in a fixed cell (24 atoms, 16 k-points, cell with vacuum, 4 steps): 2.0 min on 4 vCPUs (Intel Xeon 6975P-C).", "r²SCAN+rVV10 single point, 3 runs: from 17 s (12 atoms, 96 k-points) to 1.8 min (24 atoms, 16 k-points, cell with vacuum) on 4 vCPUs, summing to 3.0 min.", "r²SCAN+rVV10 relaxation in a fixed cell, 3 runs (cell with vacuum): from 44 s (60 atoms, 4 k-points, 4 steps) to 2.5 min (96 atoms, 4 k-points, 4 steps) on 16 vCPUs (AMD EPYC), summing to 4.1 min.", "r²SCAN+rVV10 single point, 25 runs: from 15 s (12 atoms, 112 k-points) to 5.2 min (72 atoms, 40 k-points, cell with vacuum) on 16 vCPUs (AMD EPYC), summing to 42 min.", "r²SCAN+rVV10 single point, 3 runs: from 21 s to 32 s (both of those: 12 atoms, 96 k-points) on 4 vCPUs (AMD EPYC), summing to 84 s.", "r²SCAN+rVV10 single point with band energies, 2 runs (cell with vacuum): 54 s (36 atoms, 16 k-points, bands at 20 k-points) and 4.8 min (96 atoms, 9 k-points, bands at 12 k-points) on 16 vCPUs (AMD EPYC).", "r²SCAN+rVV10 single point with band energies (12 atoms, 4×4×4 k-mesh, bands at 1 k-point): 19 s on 4 vCPUs (AMD EPYC).", "HSE06 single point with band energies (12 atoms, 4×4×4 k-mesh, bands at 2 k-points): 58 s on 16 vCPUs (AMD EPYC).", "HSE06 single point, 2 runs (cell with vacuum): 72 s (24 atoms, 9 k-points) and 4.8 min (60 atoms, 4 k-points) on 16 vCPUs (AMD EPYC).", "Together these used 19 vCPU-hours.", "These runs were for 8 cuts of its faces together."]}}